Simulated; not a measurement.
{"formula": "Sc5Zn2Bi", "space_group": "I4/mcm", "property": "Bader charges", "method": {"name": "r²SCAN, with Bader's analysis of the density", "program": "our DFT code", "known_error": "In our tests on over 100 crystals, our DFT code's and VASP's mean charges of an element differed by 0.01 e in the median, and by about 0.3 e at most, in perchlorates, where our DFT code's match a calculation with all the electrons."}, "notes": ["Sites are numbered by element in the order of the structure's list, and are given only where an element's atoms differ by 0.05 e or more.", "A Bader charge is not an oxidation state: in a salt it's usually smaller, and in an alloy it also counts how the atoms share the space.", "Our own script averages the atoms' charges, and gives any maximum of the density on a bond between two like atoms of a non-metal or metalloid to those atoms.", "Electrons between the atoms, as in an electride, count as an atom's unless the density has a maximum there.", "The values leave out spin–orbit coupling."], "values": {"mean_charges_e": {"Sc": 1.3, "Zn": -2.05, "Bi": -2.1}, "charges_of_unlike_sites_e": {"Sc1": 1.44, "Sc2": 1.26}, "mean_basin_volumes_Å3": {"Sc": 14.3, "Zn": 29.3, "Bi": 40.9}, "electrons_outside_the_atoms_per_formula_unit": 0.29}, "structure": {"cell": {"a": 7.558, "c": 12.164}, "sites": [["Sc", "4c", 0, 0, 0], ["Sc", "16l", 0.1536, 0.6536, 0.1428], ["Zn", "8h", 0.3622, 0.8622, 0], ["Bi", "4a", 0, 0, 0.25]], "relaxed_in": "r²SCAN", "starting_structure": "a calculated one from the Alexandria database"}, "ground_state": {"method": "r²SCAN", "program": "our DFT code", "energy_above_hull_meV_per_atom": 13, "magnetic_order": "none"}, "notes_on_the_results": {"notes": ["The density has maxima away from the nuclei, whose 0.29 electrons per formula unit belong to no atom."]}, "run_times": {"this_property": ["Our DFT code, r²SCAN single point with Bader charges (16 atoms, 245 k-points): 42 s on 4 vCPUs (AMD EPYC)."]}}